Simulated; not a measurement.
{"formula": "BaMg5Pd2", "space_group": "Immm", "property": "electric field gradients and quadrupole couplings", "method": {"name": "r²SCAN", "program": "our DFT code", "known_error": "In our tests on 74 crystals, 83 quadrupole couplings of various elements lay typically 10% from the measured ones, and within 25% four times in five, though small ones can be far off."}, "notes": ["The gradients are for atoms at rest. Vzz is the tensor's principal value of largest size. A coupling is the size of eQVzz/h, for the isotope's tabulated quadrupole moment Q (Stone, IAEA, INDC(NDS)-0833, 2021). A site's number counts its element's sites in the structure's order.", "The gradient at Pd is what is left of large parts that cancel. In our repeats of gradients over 0.3 × 10²¹ V/m² that passed our other checks, our DFT code's and VASP's sizes differed by over a quarter at 3 of 36 sites of Pd and 12 of 55 of Pt."], "caution": "Some of these results are doubtful; see the notes after them.", "values": {"sites": {"Ba": {"Vzz_1e21_V_per_m2": 6.71, "asymmetry": 0.71, "isotope": "137Ba", "quadrupole_coupling_size_MHz": 38.3, "highest_NQR_line_MHz": 20.7}, "Mg1": {"Vzz_1e21_V_per_m2": -2.12, "asymmetry": 0.04, "Vzz_axis": "along c (towards a neighbouring Pd)", "isotope": "25Mg", "quadrupole_coupling_size_MHz": 10.2, "highest_NQR_line_MHz": 3.06}, "Mg2": {"Vzz_1e21_V_per_m2": 1.15, "asymmetry": 0.54, "Vzz_axis": "at 76° to its shortest bond (to Pd)", "isotope": "25Mg", "quadrupole_coupling_size_MHz": 5.55, "highest_NQR_line_MHz": 1.58}, "Pd": {"Vzz_1e21_V_per_m2": -3.06, "asymmetry": 0.51, "isotope": "105Pd", "quadrupole_coupling_size_MHz": 48.8, "highest_NQR_line_MHz": 14.0}}}, "structure": {"cell": {"a": 4.392, "b": 8.201, "c": 10.62}, "sites": [["Ba", "2a", 0, 0, 0], ["Mg", "2d", 0.5, 0, 0.5], ["Mg", "8l", 0, 0.1831, 0.3336], ["Pd", "4j", 0.5, 0, 0.2551]], "relaxed_in": "r²SCAN", "starting_structure": "a calculated one from the Alexandria database"}, "ground_state": {"method": "r²SCAN", "program": "our DFT code", "energy_above_hull_meV_per_atom": 10, "magnetic_order": "none"}, "notes_on_the_results": {"notes": ["At Ba and Pd, a coarser mesh of k-points may change the gradient by up to a quarter, or by 0.04 × 10²¹ V/m² where it is small."]}, "run_times": {"this_property": ["Our DFT code, r²SCAN single point with electric field gradients, 2 runs (8 atoms): 11 s (1,080 k-points) and 16 s (2,160 k-points) on 16 vCPUs (AMD EPYC)."]}}